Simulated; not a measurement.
{"formula": "K3Cu2RhCl9", "space_group": "P-3m1", "property": "magnetic ground state among collinear orders", "method": {"name": "r²SCAN", "program": "dft", "known_error": "On oxides and halides that come out as metals without a U in our tests, it told rightly whether a magnet has a net moment or is an antiferromagnet in 25 of 44, and gave moments to 32 of 38 that have no magnetic order. Its competing phases and elements may have used any of our builds. Put on one zero, their energies agreed within 0.13 meV per atom in nine of ten, but about one magnetic run in fifty ended in another state."}, "notes": ["The moments are spins alone, and a site's is that within a sphere whose radius is about 0.4 of its atom's shortest bond.", "A label such as Cl1 counts that element's sites, in the structure's order.", "r²SCAN binds monovalent Cu in halides too weakly against divalent Cu and the metal, by 0.3 to 0.5 eV for each Cu atom in our tests against measurement. So it makes the real CuCl, CuBr and CuI unstable, and halides with less Cu too stable.", "Without a U, r²SCAN can turn an insulating oxide or halide with moments into a metal.", "r²SCAN can give a metal moments that are too large, or that the real one lacks, and can choose the wrong order."], "caution": "Some of these results are doubtful; see the notes after them.", "values": {"magnetic_order": "ferromagnetic", "kind_of_order_is_decided_in_this_method": true, "net_moment_μB_per_formula_unit": 1.0, "magnetisation_T": 0.034, "site_moments_μB": {"Cu": 0.34, "Cl1": 0.08}, "spin_polarisation_at_fermi_level_percent": -100, "whole_band_gap_of_the_insulating_spin_eV": 1.07, "list_of_orders": [{"order": "parallel spins", "energy_meV_per_magnetic_atom": 0}, {"order": "spins opposed in none of the Cu–Cu pairs at 4.72 Å and all at 7.02 Å", "energy_meV_per_magnetic_atom": 6.7}, {"order": "spins opposed in 1/6 of the Cu–Cu pairs at 4.72 Å and 1/3 at 7.02 Å", "energy_meV_per_magnetic_atom": 17.7}, {"order": "spins opposed in 1/3 of the Cu–Cu pairs at 4.72 Å and 1/3 at 7.02 Å", "energy_meV_per_magnetic_atom": 28}]}, "structure": {"cell": {"a": 6.844, "c": 8.385}, "sites": [["K", "1a", 0, 0, 0], ["K", "2d", "1/3", "2/3", 0.3325], ["Cu", "2d", "1/3", "2/3", 0.8462], ["Rh", "1b", 0, 0, 0.5], ["Cl", "3e", 0.5, 0, 0], ["Cl", "6i", 0.1638, 0.8362, 0.6632]], "relaxed_in": "r²SCAN", "starting_structure": "a calculated one from the Alexandria database"}, "ground_state": {"method": "r²SCAN", "program": "dft", "energy_above_hull_meV_per_atom": 26}, "notes_on_the_results": {"notes": ["By their coarse meshes of k-points, the list's energies can be several meV off.", "The polarisation is averaged over about 0.1 eV, and is negative since it favours the minority spin.", "The pairs that Cl bridges at over 140° are Cu–Cl–Cu at 4.72 Å (180°).", "This is the lowest state found from 11 collinear starts. The list's distances and energies, per Cu, are from rougher runs with fewer k-points, on the structure relaxed from parallel spins. With the full k-points, and relaxed only where that promised a gain, the best other state lies 7.3 meV per Cu higher. The list leaves out further states, from +33 up.", "The Cu ions lie on a symmetry axis and, by a rough count from the net moment, may have their d level partly filled, and no run started from a Jahn–Teller distortion that alternates from ion to ion. So r²SCAN could have missed a gap that needs such a distortion, or an order of the orbitals or charges.", "It is a half-metal, with its gap in the majority spin."]}}